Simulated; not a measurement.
{"formula": "CsHg3F9", "space_group": "P6/mmm", "property": "Bader charges", "method": {"name": "r²SCAN, with Bader's analysis of the density", "program": "our DFT code", "known_error": "In our tests on over 100 crystals, our DFT code's and VASP's mean charges of an element differed by 0.01 e in the median, and by about 0.3 e at most, in perchlorates, where our DFT code's match a calculation with all the electrons."}, "notes": ["A Bader charge is not an oxidation state: in a salt it's usually smaller, and in an alloy it also counts how the atoms share the space.", "Our own script averages the atoms' charges, and gives any maximum of the density on a bond between two like atoms of a non-metal or metalloid to those atoms.", "Electrons between the atoms, as in an electride, count as an atom's unless the density has a maximum there.", "The values leave out spin–orbit coupling."], "caution": "The crystal's structure or ground state is in some doubt; see the notes after the results.", "values": {"mean_charges_e": {"Cs": 0.96, "Hg": 1.56, "F": -0.63}, "mean_basin_volumes_Å3": {"Cs": 41.8, "Hg": 16.6, "F": 16.7}}, "structure": {"cell": {"a": 8.21, "c": 4.295}, "sites": [["Cs", "1a", 0, 0, 0], ["Hg", "3g", 0.5, 0, 0.5], ["F", "3f", 0.5, 0, 0], ["F", "6m", 0.1953, 0.3906, 0.5]], "relaxed_in": "r²SCAN", "starting_structure": "a calculated one from the Alexandria database"}, "ground_state": {"method": "r²SCAN", "program": "our DFT code", "energy_above_hull_meV_per_atom": 37, "magnetic_order": "none"}, "notes_on_the_results": {"notes": ["The basins leave out 3% of the cell, where the density is under 0.001 electrons per bohr³.", "The remaining notes are on the crystal's structure and ground state.", "By the formula's charges, there are holes on its Hg or its anions, which r²SCAN may spread too far. So the real crystal may have moments or a gap, as most other salts with such holes do in our calculations."]}, "run_times": {"this_property": ["Our DFT code, r²SCAN single point with Bader charges (13 atoms, 432 k-points): 34 s on 4 vCPUs (Intel Xeon)."]}}